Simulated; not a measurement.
{"formula": "C14H15O22S4Sc3", "space_group": "P-1", "property": "spin–orbit splittings at the band edges", "method": {"name": "r²SCAN with spin–orbit coupling", "program": "dft", "known_error": "In our tests on 11 semiconductors with no atom heavier than tellurium, r²SCAN's split-off energies were typically 5% under the measured ones (in Carrier and Wei, arXiv:cond-mat/0403409), while its gaps are usually too narrow, and its spin splittings have had only one test against measurement (Sakano et al., arXiv:1205.3005)."}, "notes": ["The bands, and so the gap, were made self-consistent with spin–orbit coupling, with no atom moved.", "The crystal has an inversion, which with time reversal keeps every level twofold, so no band's spins are split.", "Coordinates of k are in the reciprocal axes of the conventional cell.", "The remaining notes are on the crystal's structure and ground state.", "The gap in r²SCAN+rVV10 is typically 20 to 30% too narrow, by our tests."], "structure": {"cell": {"a": 7.384, "b": 9.182, "c": 9.662, "alpha": 100.47, "beta": 97.7, "gamma": 105.63}, "sites": [["Sc", "1a", 0, 0, 0], ["Sc", "2i", 0.0518, 0.3914, 0.2363], ["H", "1c", 0, 0.5, 0], ["H", "2i", 0.1231, 0.4231, 0.8749], ["H", "2i", 0.1764, 0.7837, 0.9921], ["H", "2i", 0.1875, 0.8241, 0.3453], ["H", "2i", 0.2576, 0.2719, 0.6105], ["H", "2i", 0.4269, 0.4953, 0.1573], ["H", "2i", 0.3994, 0.9179, 0.7999], ["H", "2i", 0.4252, 0.4119, 0.2871], ["C", "2i", 0.1466, 0.1065, 0.3367], ["C", "2i", 0.2218, 0.055, 0.4645], ["C", "2i", 0.2332, 0.9042, 0.4496], ["C", "2i", 0.2721, 0.1563, 0.5996], ["C", "2i", 0.2963, 0.8573, 0.5712], ["C", "2i", 0.3383, 0.1066, 0.7183], ["C", "2i", 0.3528, 0.9573, 0.7058], ["O", "2i", 0.011, 0.4594, 0.877], ["O", "2i", 0.0657, 0.7953, 0.9328], ["O", "2i", 0.1114, 0.2347, 0.3583], ["O", "2i", 0.1211, 0.0177, 0.2147], ["O", "2i", 0.1606, 0.5749, 0.428], ["O", "2i", 0.2098, 0.6244, 0.6887], ["O", "2i", 0.2718, 0.133, 0.9742], ["O", "2i", 0.3433, 0.4367, 0.2113], ["O", "2i", 0.3485, 0.3685, 0.8807], ["O", "2i", 0.4037, 0.7483, 0.0519], ["O", "2i", 0.4818, 0.6512, 0.5735], ["S", "2i", 0.2891, 0.6626, 0.5631], ["S", "2i", 0.3956, 0.2263, 0.8935]], "relaxed_in": "r²SCAN+rVV10", "starting_structure": "a measured one from the Crystallography Open Database"}, "values": {"r²SCAN_gap_without_the_coupling_eV": 3.76, "r²SCAN_gap_with_the_coupling_eV": 3.76, "valence_top_at": "zone-boundary point k = (0.5, −0.5, 0)", "conduction_bottom_at": "zone-boundary point k = (−0.5, 0.5, 0.5)", "valence_spin_splitting_meV": 0, "valence_spin_splitting_coefficient_α_eV_Å": 0, "conduction_spin_splitting_meV": 0, "conduction_spin_splitting_coefficient_α_eV_Å": 0}, "ground_state": {"method": "r²SCAN+rVV10", "program": "dft", "energy_above_hull_meV_per_atom": 128, "magnetic_order": "none"}, "notes_on_the_results": {"notes": ["Without the coupling, neither edge is a threefold level that lies clear of the other bands, so no split-off energy is given."]}, "run_times": {"this_property": ["r²SCAN single point, 2 runs (58 atoms): 9 s (18 k-points) and 26 s (72 k-points) on 16 vCPUs (AMD EPYC).", "r²SCAN single point with band energies, 2 runs (58 atoms, 18 k-points): 21 s (bands at 78 k-points) and 24 s (bands at 45 k-points) on 16 vCPUs (AMD EPYC).", "r²SCAN+SOC single point with band energies (58 atoms, 18 k-points, with a search for the band edges over many further k-points): 30 s on 16 vCPUs (AMD EPYC).", "Together these used 29 vCPU-minutes."]}}